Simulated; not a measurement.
{"material": "amorphous SiO₂/largely crystalline HfO₂ with an oxide layer of 50% Li and 50% Sc", "family": "dipole layers between amorphous silica and largely crystalline hafnia", "design": {"dopant": "Sc", "codopant": "Li", "share": 50}, "added_cations_1e14_per_cm2": {"Li": 3.63, "Sc": 3.63}, "method": "Learned potentials made this structure. NEP89 quenched the two films, and PET-MAD relaxed them, and then, with every mass set to 25 u, melted the middle of the stack at 5000 K, held it at 3200 K for 4.5 ps, cooled it to 1400 K in 9 ps and then to 100 K, and relaxed it. r²SCAN at 500 eV (PAW, Γ point, dipole correction) then relaxed it for up to 12 steps, towards 0.12 eV/Å. Atoms tagged 0 stayed where the potentials put them, and those tagged 2 moved as one body. The undoped stacks' and crystalline oxides' values were calculated beforehand in the DFT code, with the same PAW files. A threshold shift is the vacuum step of a blank, which is the same stack with a layer of HfO₂, less this stack's.", "check_against_measurements": "This method missed its check: for six elements, differences between mean shifts were 0.32 V off, where 0.25 was allowed and predicting no change gives 0.44. That supports a large change's direction, and not its size. The other quantities are unchecked. No measured shift was compared for Li. Measured with Sc alone, in other stacks: −0.05 V for a whole film of its oxide, with fixed charge taken out (Adachi et al., ECS Transactions 11(4), 157, 2007).", "limits": "There is no silicon channel, gate metal or fixed charge, and the layer was put at the interface by hand. The potentials have no explicit long-range electrostatics. PET-MAD's energies favour large dipoles more than r²SCAN's do, so it probably exaggerates differences between layers. The slab's free faces can set its gap. The melt's height is fixed by an assumed volume for each oxide, which the added thickness mostly repeats.", "note": "This is one small glass. Its step scatters from glass to glass by 0.6 to 1.2 V, depending on the layer, so only the mean of many is a prediction. A state's shares are as the DFT code divides it among the atoms, and another division would give other shares.", "zero_of_the_shifts": "The blank only adds HfO₂ to HfO₂, which should shift nothing, yet its vacuum step lies 0.26 ± 0.05 V from that of the stack with no layer, for an unknown cause. So the zero of these shifts is unsure by about that much, and those from the blank were mostly more negative than the measured ones.", "threshold_shift_of_all_cells_V": {"mean": -0.654, "standard_error": 0.082, "cells": 128, "mean_from_the_stack_with_no_layer": -0.389}, "r2SCAN": {"vacuum_step_hafnia_less_silica_eV": -2.126, "slab_gap_eV": 3.127, "highest_filled_state_shares": {"Si": 0.05, "O": 0.94, "Hf": 0.0, "Li": 0.01, "Sc": 0.0}, "lowest_empty_state_shares": {"Si": 0.0, "O": 0.39, "Hf": 0.57, "Li": 0.0, "Sc": 0.03}, "threshold_shift_V": 0.708, "largest_force_left_eV_per_angstrom": 0.032, "dopants": {"Li": {"effective_coordination_number": 2.78, "oxygen_bond_angstrom": 1.952, "share_of_its_oxygens_on_Si": 0.82, "share_of_its_oxygens_on_Hf": 0.27}, "Sc": {"effective_coordination_number": 5.2, "oxygen_bond_angstrom": 2.077, "share_of_its_oxygens_on_Si": 0.45, "share_of_its_oxygens_on_Hf": 0.85}}, "Si_O_Si_bridges": 40, "oxygens_on_one_Si": 16, "O_O_bonds": 0}, "structure_from_the_learned_potentials": {"cell_angstrom": [10.5, 10.5, 28.0], "elements": "Si O O Si Si Si Si O O Si Si O Si O O O O O O Si O O Si O O O O Si O Si O Si O O O O O O Si O O O Si O Si O Si Si O Si O Si Si O O Si O O O O O O O Si O Si O O O O O O O O O Hf Hf Hf O O O Hf O Hf O Hf O Hf Hf Hf O O O Hf O O Hf Hf O O Hf Hf O O O Hf O O Hf O O Hf O O O O O Hf Hf O O Hf O O Hf O O Hf Hf O O O O O O O O O O O Hf O O O Li O Li Sc O O Sc O Li O O Sc O Li O Sc", "tags": "0001100000110101011101100110010111110111010011111000110111100100101010101212122222122221221121121121212111221112112121221122122221112112112111221111111111111111", "positions_angstrom": [[0.76, 0.581, 6.013], [4.452, 4.374, 8.179], [8.65, 3.185, 6.902], [4.126, 3.297, 12.221], [9.701, 3.635, 10.551], [4.683, 7.5, 6.713], [5.706, 1.906, 6.106], [0.191, 9.733, 6.72], [2.17, 0.05, 5.361], [8.631, 1.666, 6.313], [6.21, 6.351, 10.52], [6.589, 6.563, 12.08], [9.533, 9.768, 7.862], [8.326, 3.618, 11.504], [4.379, 6.017, 6.1], [3.752, 1.775, 12.546], [1.183, 1.844, 6.938], [3.42, 9.632, 12.856], [10.094, 2.066, 10.422], [9.216, 7.958, 13.722], [5.341, 3.475, 5.841], [6.002, 10.235, 9.24], [6.763, 3.465, 11.049], [3.704, 10.429, 7.616], [3.813, 7.754, 8.068], [5.852, 0.139, 11.835], [0.154, 4.562, 11.484], [9.352, 4.511, 7.506], [2.787, 3.875, 6.202], [6.974, 2.458, 16.838], [4.206, 8.718, 5.722], [0.118, 5.539, 12.799], [10.3, 10.101, 9.288], [0.219, 10.467, 11.92], [4.029, 6.715, 14.101], [8.25, 0.136, 10.754], [7.197, 1.58, 5.563], [6.528, 5.026, 15.061], [3.226, 4.346, 9.303], [6.326, 4.747, 10.208], [8.646, 0.603, 7.556], [3.666, 3.855, 10.794], [1.56, 3.396, 7.15], [2.054, 3.38, 8.695], [3.347, 7.307, 9.564], [6.661, 1.846, 15.427], [2.898, 5.522, 14.117], [4.486, 0.331, 12.708], [4.728, 6.935, 10.372], [7.62, 7.162, 7.861], [9.89, 1.242, 5.32], [4.726, 0.668, 8.646], [6.696, 0.476, 10.492], [5.178, 0.23, 14.193], [8.622, 8.436, 7.858], [9.849, 0.435, 10.638], [7.217, 6.981, 9.421], [3.793, 1.053, 9.845], [5.791, 3.395, 12.38], [9.582, 4.357, 9.102], [0.354, 4.46, 6.871], [2.475, 8.456, 10.185], [4.675, 0.869, 5.386], [4.265, 4.461, 6.555], [2.282, 8.547, 15.569], [3.661, 10.243, 5.991], [2.611, 5.838, 9.439], [8.454, 5.859, 7.277], [3.676, 4.2, 13.499], [5.608, 1.663, 7.723], [6.632, 2.096, 10.242], [6.298, 7.531, 6.974], [8.06, 3.721, 16.698], [6.629, 1.492, 22.678], [7.527, 8.55, 18.75], [5.191, 1.491, 21.152], [6.15, 8.439, 17.19], [10.447, 4.986, 21.148], [6.304, 10.24, 20.865], [9.074, 4.985, 22.616], [3.778, 6.746, 20.672], [10.441, 1.49, 21.149], [7.488, 9.916, 16.572], [5.189, 8.492, 21.158], [3.776, 10.244, 20.67], [7.777, 10.239, 22.25], [9.036, 3.231, 20.664], [3.716, 10.362, 18.437], [7.779, 6.738, 22.25], [7.78, 3.236, 22.248], [4.938, 6.703, 17.059], [4.95, 1.394, 19.09], [3.818, 8.496, 22.63], [7.176, 10.481, 14.645], [5.58, 3.247, 17.24], [9.029, 6.741, 20.665], [4.043, 3.16, 18.588], [8.739, 10.208, 18.408], [1.377, 8.491, 22.677], [10.328, 5.076, 19.001], [2.527, 6.741, 22.254], [9.151, 3.368, 18.544], [6.312, 3.239, 20.857], [10.08, 6.462, 16.752], [1.861, 9.971, 17.854], [0.94, 1.282, 17.084], [1.063, 3.238, 20.857], [6.635, 4.987, 22.678], [0.784, 8.498, 16.747], [2.283, 5.16, 15.567], [4.621, 9.79, 16.784], [2.528, 3.238, 22.251], [2.79, 1.832, 17.782], [1.075, 1.068, 15.173], [1.056, 6.74, 20.864], [4.695, 8.486, 18.974], [1.054, 10.242, 20.864], [8.837, 6.793, 18.561], [2.524, 10.242, 22.254], [9.07, 8.491, 22.62], [7.534, 6.762, 16.958], [6.103, 6.631, 13.987], [3.82, 1.491, 22.626], [3.785, 3.237, 20.668], [3.671, 6.61, 18.586], [6.304, 6.742, 20.866], [1.383, 4.988, 22.677], [10.441, 8.491, 21.15], [5.196, 4.988, 21.153], [2.675, 4.689, 18.41], [0.21, 3.298, 17.128], [10.09, 8.476, 18.852], [9.026, 10.241, 20.663], [5.032, 5.032, 19.064], [7.722, 1.686, 18.071], [6.63, 8.49, 22.68], [10.036, 10.24, 16.907], [9.823, 4.737, 13.996], [1.377, 1.494, 22.678], [10.14, 1.469, 18.959], [1.154, 5.14, 17.21], [9.949, 7.029, 12.576], [3.823, 4.99, 22.622], [9.07, 1.485, 22.623], [1.935, 9.126, 11.773], [10.312, 8.58, 14.765], [9.018, 2.963, 13.489], [3.946, 8.999, 14.776], [8.738, 1.202, 14.082], [1.892, 7.058, 17.83], [8.634, 5.4, 15.495], [8.355, 9.271, 13.375], [5.798, 3.316, 14.465], [7.802, 4.992, 18.839], [5.995, 8.376, 14.995], [6.331, 5.192, 17.416], [8.157, 6.921, 14.368], [2.482, 10.187, 9.369], [1.669, 5.866, 13.13], [10.344, 0.109, 13.941]]}, "structure_after_r2SCAN": {"cell_angstrom": [10.5, 10.5, 28.0], "elements": "Si O O Si Si Si Si O O Si Si O Si O O O O O O Si O O Si O O O O Si O Si O Si O O O O O O Si O O O Si O Si O Si Si O Si O Si Si O O Si O O O O O O O Si O Si O O O O O O O O O Hf Hf Hf O O O Hf O Hf O Hf O Hf Hf Hf O O O Hf O O Hf Hf O O Hf Hf O O O Hf O O Hf O O Hf O O O O O Hf Hf O O Hf O O Hf O O Hf Hf O O O O O O O O O O O Hf O O O Li O Li Sc O O Sc O Li O O Sc O Li O Sc", "tags": "0001100000110101011101100110010111110111010011111000110111100100101010101212122222122221221121121121212111221112112121221122122221112112112111221111111111111111", "positions_angstrom": [[0.76, 0.581, 6.013], [4.452, 4.374, 8.179], [8.65, 3.185, 6.902], [4.191, 3.275, 12.15], [9.756, 3.595, 10.51], [4.683, 7.5, 6.713], [5.706, 1.906, 6.106], [0.191, 9.733, 6.72], [2.17, 0.05, 5.361], [8.631, 1.666, 6.313], [6.217, 6.308, 10.464], [6.63, 6.508, 12.011], [9.533, 9.768, 7.862], [8.388, 3.608, 11.473], [4.379, 6.017, 6.1], [3.801, 1.771, 12.514], [1.183, 1.844, 6.938], [3.482, 9.608, 12.721], [10.126, 2.026, 10.38], [9.294, 7.883, 13.567], [5.341, 3.475, 5.841], [6.004, 10.222, 9.221], [6.838, 3.441, 10.972], [3.704, 10.429, 7.616], [3.813, 7.754, 8.068], [5.954, 0.177, 11.817], [0.271, 4.476, 11.412], [9.352, 4.511, 7.506], [2.787, 3.875, 6.202], [7.082, 2.384, 16.65], [4.206, 8.718, 5.722], [0.229, 5.493, 12.683], [10.346, 10.077, 9.256], [0.284, 10.421, 11.857], [4.119, 6.712, 13.98], [8.302, 0.085, 10.707], [7.197, 1.58, 5.563], [6.616, 4.954, 14.951], [3.221, 4.353, 9.283], [6.383, 4.715, 10.129], [8.646, 0.603, 7.556], [3.696, 3.854, 10.754], [1.56, 3.396, 7.15], [2.054, 3.38, 8.695], [3.348, 7.284, 9.551], [6.745, 1.796, 15.238], [2.994, 5.524, 13.991], [4.529, 0.323, 12.619], [4.725, 6.864, 10.347], [7.62, 7.162, 7.861], [9.89, 1.242, 5.32], [4.726, 0.668, 8.646], [6.761, 0.464, 10.432], [5.198, 0.182, 14.115], [8.622, 8.436, 7.858], [9.894, 0.402, 10.598], [7.223, 6.995, 9.414], [3.812, 1.026, 9.866], [5.857, 3.348, 12.291], [9.582, 4.357, 9.102], [0.354, 4.46, 6.871], [2.486, 8.44, 10.166], [4.675, 0.869, 5.386], [4.265, 4.461, 6.555], [2.373, 8.494, 15.43], [3.661, 10.243, 5.991], [2.587, 5.833, 9.418], [8.454, 5.859, 7.277], [3.784, 4.197, 13.426], [5.608, 1.663, 7.723], [6.738, 2.077, 10.156], [6.298, 7.531, 6.974], [8.182, 3.631, 16.519], [6.722, 1.415, 22.49], [7.635, 8.493, 18.583], [5.283, 1.414, 20.964], [6.254, 8.385, 17.03], [10.539, 4.909, 20.96], [6.396, 10.163, 20.677], [9.166, 4.908, 22.428], [3.87, 6.669, 20.484], [10.534, 1.413, 20.961], [7.574, 9.872, 16.404], [5.281, 8.415, 20.97], [3.868, 10.167, 20.482], [7.869, 10.162, 22.062], [9.128, 3.154, 20.476], [3.809, 10.297, 18.254], [7.872, 6.662, 22.062], [7.872, 3.159, 22.06], [5.032, 6.644, 16.865], [5.052, 1.323, 18.913], [3.91, 8.419, 22.442], [7.221, 10.419, 14.469], [5.696, 3.172, 17.069], [9.122, 6.664, 20.477], [4.152, 3.08, 18.398], [8.844, 10.148, 18.208], [1.47, 8.414, 22.489], [10.43, 4.994, 18.832], [2.619, 6.664, 22.066], [9.262, 3.291, 18.355], [6.405, 3.162, 20.669], [10.166, 6.381, 16.601], [1.948, 9.908, 17.707], [1.058, 1.212, 16.912], [1.155, 3.161, 20.669], [6.727, 4.91, 22.49], [0.881, 8.414, 16.598], [2.384, 5.151, 15.433], [4.709, 9.712, 16.623], [2.621, 3.162, 22.063], [2.919, 1.75, 17.579], [1.197, 1.025, 15.017], [1.148, 6.664, 20.676], [4.804, 8.41, 18.8], [1.146, 10.165, 20.676], [8.931, 6.728, 18.38], [2.617, 10.165, 22.066], [9.162, 8.414, 22.432], [7.622, 6.708, 16.794], [6.189, 6.573, 13.903], [3.912, 1.414, 22.438], [3.877, 3.16, 20.48], [3.777, 6.537, 18.395], [6.397, 6.665, 20.678], [1.475, 4.911, 22.489], [10.533, 8.414, 20.962], [5.288, 4.911, 20.965], [2.787, 4.61, 18.226], [0.324, 3.223, 16.964], [10.194, 8.406, 18.67], [9.118, 10.164, 20.475], [5.136, 4.962, 18.874], [7.821, 1.612, 17.889], [6.722, 8.413, 22.492], [10.138, 10.17, 16.705], [9.965, 4.69, 13.897], [1.469, 1.417, 22.49], [10.233, 1.391, 18.778], [1.255, 5.068, 17.057], [10.014, 6.951, 12.419], [3.915, 4.913, 22.434], [9.162, 1.408, 22.435], [1.951, 9.126, 11.72], [10.401, 8.47, 14.613], [9.137, 2.892, 13.374], [4.031, 8.935, 14.616], [8.822, 1.129, 13.964], [1.984, 6.98, 17.687], [8.741, 5.332, 15.35], [8.433, 9.198, 13.245], [5.869, 3.279, 14.326], [7.909, 4.922, 18.643], [6.104, 8.349, 14.842], [6.424, 5.127, 17.225], [8.244, 6.848, 14.231], [2.506, 10.149, 9.34], [1.772, 5.868, 13.0], [10.415, 0.029, 13.864]]}, "run_times": ["melt and quench of 2 cells with the learned potential PET-MAD, 64 runs (160 atoms): 2,253 to 5,041 s each on 4 vCPUs (AMD EPYC, Intel Xeon).", "r²SCAN relaxation, 128 runs (160 atoms): 98 to 742 s each on 16 vCPUs (AMD EPYC, Intel Xeon).", "HSE06 single point, 4 runs (160 atoms): 437 to 565 s each on 16 vCPUs (AMD EPYC)."]}